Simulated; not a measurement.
{"formula": "MgTa2Ir3", "space_group": "P4/mmm", "property": "optical response and colour of a metal", "method": {"name": "r²SCAN", "program": "dft", "known_error": "In our tests on 21 metals, its reflectance near 633 nm missed the measured one by 4 percentage points in the median, but by 19 to 28 in copper, TiN and AuAl₂, and in an earlier test by 38 in VN."}, "notes": ["The spectrum is that of independent particles, without local fields or spin–orbit coupling. The free electrons' damping isn't calculated, but taken as 0.1 eV. The transitions between bands are smeared by 0.1 eV, and their lifetimes, which would smooth peaks and dips, are left out.", "A reflectance is a flat surface's at normal incidence, and the colour is that of its mirror reflection in daylight. They and ε are means over polarisations. The film is free-standing and has that mean ε, and the sunlight is AM1.5G. The sphere is far smaller than the wavelength, and a value for a range is a mean over photon energy. The dip is the lowest clear local minimum from 390 to 750 nm, and its place is only rough.", "The lowest plasmon is taken as the first energy at which ε₁ rises through zero with an ε₂ under 2, or under 5 if that zero is sharp. The strongest peak of energy loss can lie far higher. Over 8 eV ε₁ often grazes zero, so the plasmon can be many eV wide, and another zero could have counted. Its energy hasn't been tested against measurement."], "structure": {"cell": {"a": 2.959, "c": 10.729}, "sites": [["Mg", "1a", 0, 0, 0], ["Ta", "2g", 0, 0, 0.324], ["Ir", "1d", 0.5, 0.5, 0.5], ["Ir", "2h", 0.5, 0.5, 0.1664]], "relaxed_in": "r²SCAN", "starting_structure": "a calculated one from the Alexandria database"}, "values": {"unscreened_plasma_energy_of_free_electrons_eV": 5.77, "least_unscreened_plasma_energy_over_polarisations_eV": 5.04, "polarisation_of_plasmon_and_onset": "across c", "lowest_plasmon_eV": 16.42, "interband_onset_eV": null, "reflectance_percent": {"450 nm": 55, "550 nm": 51, "633 nm": 51, "650 nm": 52}, "permittivity_at_633_nm": {"ε1": 5.0, "ε2": 21}, "dip_in_reflectance": {"wavelength_nm": 600, "reflectance_percent": 50}, "interband_ε2": {"0.5 eV": 69, "0.75 eV": 42, "1 eV": 23, "1.25 eV": 17, "1.5 eV": 16, "2 eV": 20, "3 eV": 21, "5 eV": 13}, "colour_CIELAB": {"L*": 77, "a*": 1, "b*": -3, "C*": 3}, "sunlight_absorbed_by_an_opaque_piece_percent": 41, "daylight_through_a_10_nm_film_percent": 21, "width_of_hyperbolic_range_eV": 0.0, "absorption_of_a_small_sphere_in_water_um2_per_um3": {"400 to 700 nm": 11, "700 to 1350 nm": 6.1}, "mean_interband_ε2_from_800_to_2500_nm": 30}, "ground_state": {"method": "r²SCAN", "program": "dft", "energy_above_hull_meV_per_atom": 56, "magnetic_order": "none"}, "notes_on_the_results": {"notes": ["The free electrons' plasma energy is 5.77 eV (6.1 across c and 5.0 along c). The plasmon is given for light polarised across c, where the crystal conducts best. That polarisation's ε₁ first rises through zero at 1.34 eV, but with an ε₂ of 16 that is too damped to count as a plasmon. The lowest zero that is sharp, or has little loss, is the plasmon at 16.42 eV.", "Up to 8 eV, the mean ε₂ of the transitions between bands has a local peak of 24 at 2.8 eV. For light polarised across c, the ε₂ of the transitions between bands is already over 1 at 0.3 eV, the lowest energy that is looked at, so no onset is given. A clear window, in which it stays under 1 just above the plasmon, is looked for only where the plasmon lies under 5 eV.", "At 633 nm, depending on the polarisation, it reflects 52% across c and 49% along c, a contrast of 3 points.", "The absorption of a small sphere of it in water has no strong, clear peak between 0.5 and 5 eV, but rises to 42 μm² per μm³ by 5 eV. The sphere's plasmon needs ε₁ near −3.5 and a small ε₂.", "From 3.37 eV to 5.36 eV, ε₁ is negative for one polarisation and positive for another, and that is the widest of several such stretches. But to count as hyperbolic it has to be larger in size than ε₂ in both, and no such range is 0.05 eV wide. Within that stretch it comes nearest at 3.61 eV, where ε is −3.7 + 16i across c and 2.3 + 9.1i along c."]}, "run_times": {"this_property": ["r²SCAN single point with independent-particle optics (6 atoms, 676 k-points, 338-point k-mesh for the optics, 100 bands, k·p interpolation between the k-points): 94 s on 4 vCPUs (AMD EPYC)."]}}